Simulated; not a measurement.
{"formula": "InP", "space_group": "F-43m", "property": "point defect", "of": {"defect": "Zr on In's site"}, "method": {"name": "r²SCAN+rVV10 supercell at one k-point, searched from several starting structures in PBEsol, corrected for its size, and set against HSE06's band edges, with the energies of the states that are stable or nearly so from a larger supercell of 128 atoms", "program": "VASP 6.6.1, with our DFT code for the band edges and the permittivity, and pydefect 0.10.1 for the correction", "known_error": "Twenty donors' levels were 0.15 eV from measured ones on average, but the seven deeper than 0.1 eV were 0.4 off and the worst 1.4; formation energies were 0.5 eV off for Schottky and Frenkel pairs, nearly all in halides, and a like calculation of neutral oxygen vacancies was 0.8 eV off; those tests had no larger supercell."}, "notes": ["Charges from +1 to −1 were calculated, in a supercell of 54 atoms whose images lie 12.5 Å apart. There, at one mean-value k-point, away from Γ, VASP relaxed nine defect structures with PBEsol, and then, with r²SCAN+rVV10, the best at each charge that the defect held. A relaxation stops, often at its first step in the second functional, once it is predicted to gain under 4 meV more in the first or 8 meV in the second, and that gain is counted. One that runs out of steps may have up to 50 meV left. The size correction (after Kumagai and Oba) uses a static permittivity of 12.5.", "Where Zr has a partly filled d or f shell, its levels are less sure, since r²SCAN misplaces such a shell.", "Only the nearest neighbours are listed, so longer bonds may be left out."], "caution": "Some of these results are doubtful; see the notes after them.", "values": {"host_band_gap_eV": 1.42, "stable_charges": [1, 0], "further_charges_may_be_stable": true, "transition_levels": [{"charges": "+1/0", "above_valence_band_eV": 1.36, "below_conduction_band_eV": 0.05, "kind": "electron localised at the defect"}], "formation_energy_with_fermi_level_at_valence_band_top_eV": {"+1": 1.06, "0": 2.42, "-1": 4.35}, "formation_energy_with_fermi_level_in_mid_gap_eV": 1.77, "growth_for_these_energies": {"favours_the_defect": "most", "chemical_potentials_from_elements_at_0_K_eV": {"Zr": -2.95, "In": -0.51}, "in_equilibrium_with": ["solid ZrP from the Materials Project"]}, "unpaired_electrons": {"+1": 0, "0": 1}}, "structure": {"cell": {"a": 5.886}, "sites": [["In", "4a", 0, 0, 0], ["P", "4c", 0.25, 0.25, 0.25]], "relaxed_in": "r²SCAN+rVV10", "starting_structure": "a measured one from the Crystallography Open Database"}, "ground_state": {"method": "r²SCAN+rVV10", "program": "our DFT code", "energy_above_hull_meV_per_atom": 0, "magnetic_order": "none"}, "notes_on_the_results": {"notes": ["Aligned by the mean electrostatic potential, HSE06's valence-band top lies 0.23 eV below r²SCAN+rVV10's, and its conduction-band bottom 0.12 eV above r²SCAN+rVV10's, whose gap is 1.06 eV with the supercell's settings. Unless it is said below, a deep level stays put while those edges move, so its depth changes by that edge's shift.", "With r²SCAN+rVV10, VASP also relaxed the states that are stable or nearly so in a larger supercell, of 128 atoms whose images lie 16.6 Å apart, and corrected them likewise. That changed their energies by +0.02 eV at +1, +0.03 eV at 0 and +0.03 eV at 0 with the electron trapped. The results include those changes, while the structures and any other state's energy are the first cell's. Counting from the valence-band top, the first cell alone gave (+1/0) at 1.35 eV.", "At the level (+1/0) the electron is localised on a single Zr (one with 4 P neighbours). Its energy is taken from the orbital that it fills, in the distorted cell with that orbital empty, since r²SCAN would spread it out, and moves with the conduction-band bottom from r²SCAN to HSE06. It isn't known whether the defect can turn negative, since no starting structure put a second electron into the first one's distortion.", "At a charge of +1, it has 4 P at 2.55 Å, where In had 4 P at 2.55 Å. At a charge of 0 the defect has the localised electron. 69% of its orbital is on one Zr. The Zr's 4 bonds to P, of 2.55 Å, shorten by 0.01 Å.", "These further numbers aren't settled. The distortion that traps the electron costs 0.12 eV, so that its light would peak at 1.24 eV.", "The remaining notes are on the crystal's structure and ground state.", "At its size, the gap in r²SCAN+rVV10 is typically 20 to 40% too narrow, by our tests, and can be under half the real one."]}, "run_times": {"this_property": ["Our DFT code, r²SCAN single point, 2 runs (2 atoms): 2 s (6×6×6 k-mesh) and 3 s (9×9×9 k-mesh) on 4 vCPUs (Intel Xeon).", "Our DFT code, r²SCAN single point with band energies, 3 runs (2 atoms): from 4 s (7×7×7 k-mesh, bands at 4 k-points) to 7 s (6×6×6 k-mesh, bands at 45 k-points) on 4 vCPUs, summing to 17 s.", "Our DFT code, HSE06 single point with band energies (2 atoms, 7×7×7 k-mesh, bands at 2 k-points): 11 s on 16 vCPUs (AMD EPYC).", "Our DFT code, r²SCAN DFPT Γ-point phonons, permittivity and Born charges with their ground state (2 atoms, 432 k-points, 2,000-point k-mesh for the density and further k-points of its own for the field's response): 14 s on 4 vCPUs (AMD EPYC).", "pydefect, finite-size charge corrections, 17 runs: 2 s each on 4 vCPUs (Intel Xeon), summing to 34 s.", "Its runs, timed or not, include those on the perfect crystal, and any on an element, but not those behind its hull of competing phases."]}}